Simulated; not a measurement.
{"series": "on hydroxylated hexagonal La₂O₃(0001), with 10.0 OH per nm²: TiL₄ binds at O–H and loses L as HL", "what_changes": "the ligand L", "about": "These values are gathered from the members' own records, and the series may have further members that aren't given here. A pair of members is compared in the methods that have both. The methods disagree on it if two put it in opposite orders, each by more than any stated margin, and it's otherwise too close to tell if one is within that margin. Signs are counted likewise. A percentage is null where the mean size is within the margin. Agreement between methods doesn't show that they're right.", "quantities": [{"quantity": "the largest rise on the whole way from the reactants to the products, any desorption included, in eV"}, {"quantity": "the adsorption energy, in eV", "methods_and_checks": ["Plane-wave PAW DFT on slabs in the DFT code, with no zero-point terms. A learned potential proposed the structures, r²SCAN+rVV10 converged them, and any other method is a single point on those. This sort of step missed our check against measurements. Against 4 measured apparent activation energies, of silanes with silica's OH and of water with Al–CH₃, with zero-point terms added, r²SCAN+rVV10 was off by 0.27 eV on average (31% of their mean size), and too low in 2. On the same structures the error was 0.26 eV (30%) in HSE06-D3(BJ), 0.28 eV (33%) in rev-vdW-DF2, 0.48 eV (56%) in RPBE. Of 5 differences over 0.3 eV between those cases, r²SCAN+rVV10 had the right sign in 3, and was off by 0.45 eV (55%) on average. One reference was measured in supercritical CO₂, and one is our slope through two measured rates. No barrier of a metal precursor, or on a nitride, was checked. As a rough test of energies, one molecule's ligand exchanges in r²SCAN+rVV10 released this share of a whole cycle's measured heat, which includes the film's condensation: 72% for Al₂O₃. RPBE has no dispersion term, so can put a state that dispersion binds, as it does a large adsorbed molecule, far too high. The methods' agreement is therefore also counted without it."], "members": [{"member": "Cl", "note": "Its own record lists a doubt. In its adsorbed state a bond of the surface's own has already changed. Its largest rise ends at a product far above its lowest.", "r²SCAN+rVV10": -3.57, "HSE06-D3(BJ)": -3.96, "rev-vdW-DF2": -3.09, "RPBE": -1.67, "ωB97M-V": -3.82}, {"member": "NMe₂", "note": "In its adsorbed state a bond of the surface's own has already changed.", "r²SCAN+rVV10": -1.38, "HSE06-D3(BJ)": -1.54, "rev-vdW-DF2": -1.03, "RPBE": 1.08, "ωB97M-V": -1.3}], "agreement": {"margin": 0.03, "all methods but RPBE": {"on_each_member's_sign": {"agree": 2, "disagree": 0}, "on_each_pair's_order": {"agree": 1, "disagree": 0}}, "all methods": {"on_each_member's_sign": {"agree": 1, "disagree": 1}, "on_each_pair's_order": {"agree": 1, "disagree": 0}}, "HSE06-D3(BJ) against r²SCAN+rVV10": {"on_each_member's_sign": {"agree": 2, "disagree": 0}, "on_each_pair's_order": {"agree": 1, "disagree": 0}, "mean_difference": -0.275, "mean_absolute_difference_as_percent_of_the_mean_size": 11.1, "mean_absolute_difference_in_changes_between_members_as_percent_of_their_mean_size": 10.5}, "rev-vdW-DF2 against r²SCAN+rVV10": {"on_each_member's_sign": {"agree": 2, "disagree": 0}, "on_each_pair's_order": {"agree": 1, "disagree": 0}, "mean_difference": 0.415, "mean_absolute_difference_as_percent_of_the_mean_size": 16.8, "mean_absolute_difference_in_changes_between_members_as_percent_of_their_mean_size": 5.9}, "ωB97M-V against r²SCAN+rVV10": {"on_each_member's_sign": {"agree": 2, "disagree": 0}, "on_each_pair's_order": {"agree": 1, "disagree": 0}, "mean_difference": -0.085, "mean_absolute_difference_as_percent_of_the_mean_size": 6.7, "mean_absolute_difference_in_changes_between_members_as_percent_of_their_mean_size": 15.1}, "RPBE against r²SCAN+rVV10": {"on_each_member's_sign": {"agree": 1, "disagree": 1}, "on_each_pair's_order": {"agree": 1, "disagree": 0}, "mean_difference": 2.18, "mean_absolute_difference_as_percent_of_the_mean_size": 88.1, "mean_absolute_difference_in_changes_between_members_as_percent_of_their_mean_size": 25.6}}}, {"quantity": "the reaction energy, in eV", "methods_and_checks": ["Plane-wave PAW DFT on slabs in the DFT code, with no zero-point terms. A learned potential proposed the structures, r²SCAN+rVV10 converged them, and any other method is a single point on those. This sort of step missed our check against measurements. Against 4 measured apparent activation energies, of silanes with silica's OH and of water with Al–CH₃, with zero-point terms added, r²SCAN+rVV10 was off by 0.27 eV on average (31% of their mean size), and too low in 2. On the same structures the error was 0.26 eV (30%) in HSE06-D3(BJ), 0.28 eV (33%) in rev-vdW-DF2, 0.48 eV (56%) in RPBE. Of 5 differences over 0.3 eV between those cases, r²SCAN+rVV10 had the right sign in 3, and was off by 0.45 eV (55%) on average. One reference was measured in supercritical CO₂, and one is our slope through two measured rates. No barrier of a metal precursor, or on a nitride, was checked. As a rough test of energies, one molecule's ligand exchanges in r²SCAN+rVV10 released this share of a whole cycle's measured heat, which includes the film's condensation: 72% for Al₂O₃. RPBE has no dispersion term, so can put a state that dispersion binds, as it does a large adsorbed molecule, far too high. The methods' agreement is therefore also counted without it."], "members": [{"member": "Cl", "note": "Its own record lists a doubt. Its largest rise ends at a product far above its lowest.", "r²SCAN+rVV10": -2.4, "HSE06-D3(BJ)": -2.78, "rev-vdW-DF2": -2.06, "RPBE": -0.97, "ωB97M-V": -2.52}, {"member": "NMe₂", "r²SCAN+rVV10": -1.91, "HSE06-D3(BJ)": -2.17, "rev-vdW-DF2": -1.64, "RPBE": -0.31, "ωB97M-V": -1.93}], "agreement": {"margin": 0.03, "all methods but RPBE": {"on_each_member's_sign": {"agree": 2, "disagree": 0}, "on_each_pair's_order": {"agree": 1, "disagree": 0}}, "all methods": {"on_each_member's_sign": {"agree": 2, "disagree": 0}, "on_each_pair's_order": {"agree": 1, "disagree": 0}}, "HSE06-D3(BJ) against r²SCAN+rVV10": {"on_each_member's_sign": {"agree": 2, "disagree": 0}, "on_each_pair's_order": {"agree": 1, "disagree": 0}, "mean_difference": -0.32, "mean_absolute_difference_as_percent_of_the_mean_size": 14.8, "mean_absolute_difference_in_changes_between_members_as_percent_of_their_mean_size": 24.5}, "rev-vdW-DF2 against r²SCAN+rVV10": {"on_each_member's_sign": {"agree": 2, "disagree": 0}, "on_each_pair's_order": {"agree": 1, "disagree": 0}, "mean_difference": 0.305, "mean_absolute_difference_as_percent_of_the_mean_size": 14.2, "mean_absolute_difference_in_changes_between_members_as_percent_of_their_mean_size": 14.3}, "ωB97M-V against r²SCAN+rVV10": {"on_each_member's_sign": {"agree": 2, "disagree": 0}, "on_each_pair's_order": {"agree": 1, "disagree": 0}, "mean_difference": -0.07, "mean_absolute_difference_as_percent_of_the_mean_size": 3.2, "mean_absolute_difference_in_changes_between_members_as_percent_of_their_mean_size": 20.4}, "RPBE against r²SCAN+rVV10": {"on_each_member's_sign": {"agree": 2, "disagree": 0}, "on_each_pair's_order": {"agree": 1, "disagree": 0}, "mean_difference": 1.51, "mean_absolute_difference_as_percent_of_the_mean_size": 70.3, "mean_absolute_difference_in_changes_between_members_as_percent_of_their_mean_size": 34.7}}}]}